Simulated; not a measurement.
{"formula": "TaPd2Pt8", "space_group": "C2/m", "property": "orbital make-up of the electronic states", "method": {"name": "r²SCAN, with Löwdin's projections of the states", "program": "our DFT code", "known_error": "In our tests on 61 crystals, our DFT code and VASP agreed within 0.05 eV on a centre and 1 point on a share nine times in ten, but another choice of orbitals often changes a share by 10 to 60% of itself, and typically moves a centre by 0.1 eV, or by 0.3 for an early metal's d and 0.7 for a metal's p."}, "notes": ["Our DFT code projects the states on free atoms' orbitals, made orthogonal by Löwdin's method, and our own script averages over energy, so counts and shares are approximate.", "A shell's centre is the mean energy of the middle 80% of its filled states, over all its element's atoms, and its marks are the means around their 10% and 90% points. Its count includes its share of the bonds, so a formally empty shell has one too.", "Energies are from the Fermi level, and states are counted down to −12 eV, or −17 for Ta 5d. A shell may have gaps between its marks, so its centre is a mean and needn't be a level. Weight in a distant band can pull a mark far out, and the centre too.", "Densities of states are of both spins, and are converged to about 5%, except beside narrow peaks and in dips. Those at the Fermi level are averaged over about 0.1 eV, so beside a steep edge they take in its tail.", "The rest of the states lies in shells that aren't named, such as most elements' outer s, or in no orbital, as between the atoms. Most metals' empty p shells aren't projected on, so their neighbours' counts and shares take in part of that weight.", "These states are calculated without spin–orbit coupling, which would split Pt 5d and Ta 5d."], "structure": {"cell": {"a": 14.236, "b": 3.925, "c": 6.274, "beta": 105.41}, "sites": [["Ta", "2a", 0, 0, 0], ["Pd", "4i", 0.2762, 0, 0.3691], ["Pt", "4i", 0.0896, 0, 0.4396], ["Pt", "4i", 0.1805, 0, 0.9123], ["Pt", "4i", 0.3672, 0, 0.8257], ["Pt", "4i", 0.4545, 0, 0.2711]], "relaxed_in": "r²SCAN", "starting_structure": "a calculated one from the Alexandria database"}, "values": {"filled_shells": {"Ta 5d": {"electrons_per_atom": 3.7, "centre_eV": -4.08, "lower_mark_eV": -6.6, "upper_mark_eV": -1.2}, "Pd 4d": {"electrons_per_atom": 9.3, "centre_eV": -2.69, "lower_mark_eV": -5.2, "upper_mark_eV": -0.6}, "Pt 5d": {"electrons_per_atom": 8.9, "centre_eV": -3.5, "lower_mark_eV": -6.1, "upper_mark_eV": -0.8}}, "states_at_the_fermi_level_per_eV_per_atom": 1.02, "mean_states_per_eV_per_atom_in_ranges_from_the_fermi_level": {"−1.5 to 0 eV": 1.17, "−0.3 to 0 eV": 1.13, "0 to 0.3 eV": 0.72, "0 to 1.5 eV": 0.53}, "shares_at_the_fermi_level_percent": {"Pt 5d": 74, "Pd 4d": 17, "Ta 5d": 2, "the rest": 6}, "states_at_the_fermi_level_per_eV_per_atom_of_its_element": {"Ta 5d": 0.25, "Pd 4d": 0.97, "Pt 5d": 1.04}}, "ground_state": {"method": "r²SCAN", "program": "our DFT code", "energy_above_hull_meV_per_atom": 10, "magnetic_order": "none"}, "notes_on_the_results": {"notes": ["Within 1.5 eV of the Fermi level the density of states, per eV and atom and averaged over about 0.1 eV, is highest (1.36) at −1.35 eV. Within 1.5 eV of the Fermi level it is lowest (0.37) at the upper end of that range."]}, "run_times": {"this_property": ["Our DFT code, r²SCAN single point with density of states (11 atoms, 600 k-points, 3,179-point k-mesh for the density of states): 84 s on 16 vCPUs (AMD EPYC)."]}}